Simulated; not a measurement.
{"layers_of": "P(CH3)3", "formula": "PC3H9", "series": "Only the coverage changes.", "face": "η₂-CuAl(001)", "about": "Part of a network of reactions for the thermal atomic layer deposition of CuAl on itself. The slab was cut from the crystal at rev-vdW-DF2's lattice (a = 12.064, b = 4.085, c = 6.914 Å), and is 11.3 Å thick, with its lowest 70% of atoms held and Al and Cu outermost. That cell is monoclinic, with β = 124.9°. In rev-vdW-DF2 it had the lowest surface energy of 43 endings of 6 low-index faces that aren't polar, each in its smallest cell, at chemical potentials midway between those of the film's equilibria with its two neighbouring solids. In rev-vdW-DF2's tests of this slab with Cl, CO and an adatom, a finer k-mesh than the energies' moved an energy of adsorption by up to 0.02 eV (1.6%), a wider cell (where the site was the same) by 0.01 eV (1.1%), and more held layers by 0.05 eV (3.6%), where the percentages are of those energies' mean size. The film is taken to be this form of the crystal, though it may grow in another, or be amorphous.", "method": "Plane-wave PAW DFT in our DFT code. rev-vdW-DF2 made the structures and vibrations, from starts that learned potentials proposed, and r²SCAN+rVV10, optB88-vdW and RPBE are single points on those structures. optB88-vdW is close kin to rev-vdW-DF2, so their agreement shows little. RPBE has no dispersion, so it binds large fragments too weakly, to the slab and to each other. A star marks what is adsorbed. Energies are electronic, with no zero-point energy unless they say so. PET-MAD ran with D3 dispersion. The slab is Al60Cu55, with its lowest 80 atoms held, in a cell of 1.23 nm² by 30 Å, with a dipole correction. Its k-mesh is 2×2 shifted for structures and 3×3 shifted for energies, which are extrapolated from a Gaussian smearing of 0.2 eV. Each energy had a search for lower electronic states. rev-vdW-DF2's also tested for a magnet, and the other methods have spin only where it found one. Each layer is the lowest that was found with every copy whole and touching the slab, and with no atom of the slab over about 1.8 Å from its site. It has to repeat with the cell, so an order that doesn't fit is missed. Copies may not come within bonding distance, of about 1.25 single bonds, except by metal, Si or B atoms, or as bare P. Nothing here tests a layer against breaking up, or against a compound of the film.", "known_errors": ["Against 9 binding energies of H, O and small molecules on Ru, Rh and Ir, derived from measurements, the mean absolute error was 0.33 eV (29% of the mean size) in rev-vdW-DF2, 0.49 (43%) in r²SCAN+rVV10, 0.33 (29%) in optB88-vdW and 0.29 (25%) in RPBE. In rev-vdW-DF2, all of them were too strong. RPBE's error is mostly that of NH₃ and two alkanes, which it binds too weakly or not at all. In rev-vdW-DF2, 7 differences between them of over 0.2 eV (0.61 on average) were 25% off, and 100% had the right sign. So rev-vdW-DF2 missed our pass mark (0.2 eV and 25%, with differences under 50% off and 85% right in sign). Trends between faces are barely tested. No measured case had a halogen, a precursor or a large ligand, or was on Mo or a compound.", "Against the 7 densest layers seen in vacuum on Ru and Rh, the mean absolute error was 0.10 of a layer (17% of the mean size) in rev-vdW-DF2, 0.14 (23%) in r²SCAN+rVV10, 0.10 (17%) in optB88-vdW and 0.08 (14%) in RPBE. Ours end where one more molecule binds by under 30 kT, partly at assumed temperatures, and Cl's and Br's were 56% and 31% too dense in rev-vdW-DF2, though slow sticking may limit the measured ones. Against 2 measured falls of binding with coverage on Ru, the mean absolute error was 0.18 eV (41% of the mean size) in rev-vdW-DF2, 0.15 (34%) in r²SCAN+rVV10, 0.18 (40%) in optB88-vdW and 0.07 (16%) in RPBE. So rev-vdW-DF2 met our pass mark (20% in the layers, and 0.2 eV and 50% in the falls). No measured case was of a large ligand, or on Mo or a compound.", "For 42 random fragments and faces, a search twice as long from another seed differed by 0.010 eV a copy on average over 216 counts (4% of their mean change with coverage), and 0.24 at worst, where no atom of the slab had moved by over 0.8 Å. Where one had, it was 0.037 eV a copy on average over 69 counts (11% of their mean change with coverage), and 0.23 at worst.", "In 54 random cases with no spin in the narrower cells, VASP's r²SCAN+rVV10 gave the changes in a copy's mean energy with coverage within 0.011 eV of this program's on average (2.4% of their mean size), and 0.05 eV at worst."], "search": "At each count the learned potential PET-MAD began 80 to 96 relaxations, of ordered and random arrangements and of changes to the lowest. Another learned potential also ranked the lowest, with short anneals. DFT relaxed up to 5 of each count, and a lower one may exist.", "reaction": "P(CH3)3(g) → P(CH3)3*", "how_to_read": "A further copy's energy is the mean for those added since the row before. Structures have z from the clean slab's highest atom, and leave out H. Distances between copies leave out H.", "clean_face_in_rev-vdW-DF2": {"sides_Å": [[11.86, 0.0], [-5.73, 10.39]], "repeats_of_its_smallest_cell": 5, "work_function_eV": 4.09, "highest_atoms_Å": "Cu -0.30 7.53 -1.24; Cu -3.82 9.61 -1.24; Cu 3.22 5.45 -1.24; Cu 6.74 3.37 -1.24; Cu 10.25 1.30 -1.24; Cu 7.70 0.99 -1.13; Cu 4.18 3.06 -1.13; Cu 5.49 9.30 -1.13; Cu -2.85 7.22 -1.13; Cu 0.66 5.14 -1.13; Al -1.62 9.31 -0.19; Al 0.59 1.00 -0.19; Al 1.90 7.24 -0.19; Al 5.42 5.16 -0.19; Al 8.94 3.08 -0.19; Cu 0.84 9.46 -0.05; Cu 3.05 1.15 -0.05; Cu 4.36 7.38 -0.05; Cu 7.88 5.30 -0.05; Cu -0.47 3.23 -0.05; Al 5.52 1.32 0.00; Al 2.00 3.39 0.00; Al 3.31 9.63 0.00; Al 6.83 7.55 0.00; Al -1.51 5.47 0.00"}, "layers": [{"copies": 1, "per_nm²": 0.8, "each_further_copy_eV": {"rev-vdW-DF2": -1.37, "r²SCAN+rVV10": -1.52, "optB88-vdW": -1.42, "RPBE": -0.62, "range": "0.90 eV, 73% of their mean size (0.15 eV without RPBE)", "signs": "agree"}, "in_rev-vdW-DF2": {"copies_by_their_bonds": {"P to 1 Al": 1}, "bonds_to_the_slab_Å": {"P–Al": "2.44"}, "mean_bader_charge_e": -0.09, "work_function_eV": 3.12, "largest_move_of_a_slab_atom_Å": 0.15, "structure_Å": "C 4.08 4.11 3.09; P 2.36 3.99 2.49; C 1.62 2.66 3.52; C 1.57 5.52 3.11"}}, {"copies": 2, "per_nm²": 1.6, "each_further_copy_eV": {"rev-vdW-DF2": -1.28, "r²SCAN+rVV10": -1.38, "optB88-vdW": -1.38, "RPBE": -0.37, "range": "1.01 eV, 92% of their mean size (0.10 eV without RPBE)", "signs": "agree"}, "mean_of_all_copies_eV": {"rev-vdW-DF2": -1.32, "r²SCAN+rVV10": -1.45, "optB88-vdW": -1.4, "RPBE": -0.49}, "in_rev-vdW-DF2": {"copies_by_their_bonds": {"P to 1 Al": 2}, "bonds_to_the_slab_Å": {"P–Al": "2.46"}, "to_the_nearest_other_copy_Å": "4.24", "mean_bader_charge_e": -0.14, "work_function_eV": 2.55, "largest_move_of_a_slab_atom_Å": 0.29, "structure_Å": "C 3.62 3.94 3.18; P 5.20 4.55 2.47; C 6.44 3.36 3.12; C 5.52 6.05 3.47; C -3.68 9.34 3.12; P -2.04 8.82 2.47; C -1.81 7.15 3.18; C -0.88 9.84 3.47"}}, {"copies": 3, "per_nm²": 2.4, "each_further_copy_eV": {"rev-vdW-DF2": -1.05, "r²SCAN+rVV10": -1.16, "optB88-vdW": -1.17, "RPBE": 0.05, "range": "1.22 eV, 142% of their mean size (0.12 eV without RPBE)", "signs": "differ, but only by RPBE's"}, "mean_of_all_copies_eV": {"rev-vdW-DF2": -1.23, "r²SCAN+rVV10": -1.35, "optB88-vdW": -1.32, "RPBE": -0.31}, "in_rev-vdW-DF2": {"copies_by_their_bonds": {"P to 1 Al": 3}, "bonds_to_the_slab_Å": {"P–Al": "2.47 to 2.48"}, "to_the_nearest_other_copy_Å": "3.57 to 3.96", "mean_bader_charge_e": -0.17, "work_function_eV": 2.15, "largest_move_of_a_slab_atom_Å": 0.3, "structure_Å": "C 4.19 4.20 3.01; P 2.45 4.16 2.44; C 1.68 3.00 3.64; C 1.79 5.78 2.99; C 7.38 1.61 3.23; P 8.91 2.28 2.47; C 10.16 1.04 2.98; C 9.29 3.70 3.56; C -3.98 9.39 2.98; P -2.29 8.90 2.47; C -2.14 7.24 3.23; C -1.24 9.92 3.57"}}, {"copies": 4, "per_nm²": 3.2, "each_further_copy_eV": {"rev-vdW-DF2": -0.4, "r²SCAN+rVV10": -0.57, "optB88-vdW": -0.52, "RPBE": 1.09, "range": "1.66 eV, 257% of their mean size (0.17 eV without RPBE)", "signs": "differ, but only by RPBE's"}, "mean_of_all_copies_eV": {"rev-vdW-DF2": -1.02, "r²SCAN+rVV10": -1.16, "optB88-vdW": -1.12, "RPBE": 0.04}, "in_rev-vdW-DF2": {"copies_by_their_bonds": {"P to 1 Al": 3, "P to 1 Cu": 1}, "bonds_to_the_slab_Å": {"P–Al": "2.46 to 2.48", "P–Cu": "2.30"}, "to_the_nearest_other_copy_Å": "3.50 to 3.58", "mean_bader_charge_e": -0.13, "work_function_eV": 1.89, "largest_move_of_a_slab_atom_Å": 0.38, "structure_Å": "C -0.73 7.63 2.76; P 0.28 9.15 2.55; C -0.83 10.34 3.42; C 1.54 8.93 3.88; C 7.60 2.58 3.49; P 9.12 2.63 2.47; C 10.13 3.90 3.32; C 9.96 1.09 2.98; C 2.04 5.42 3.25; P 2.62 3.87 2.47; C 4.40 3.88 2.89; C 1.99 2.59 3.64; C 5.07 7.91 3.28; P 6.77 7.94 2.58; C 7.46 9.48 3.29; C 7.57 6.64 3.59"}}], "denser_layers": "With 5 copies DFT's relaxations left no such layer: a copy rose out of contact with the slab (7 starts). So the last row is where the search ended, and a real layer may saturate before or after it.", "whether_the_methods_agree_on_further_copies": {"margin_eV": 0.05, "on_each_member's_sign": {"agree": 2, "disagree": 1, "too_close_to_tell": 1}, "on_each_pair's_order": {"agree": 5, "disagree": 0, "too_close_to_tell": 1}}, "run_times": ["a search for a fragment's layers with the learned potential PET-MAD (180 atoms): 1,859 s on 16 vCPUs (AMD EPYC).", "anneals by molecular dynamics, and relaxations with a learned potential, and not DFT, 5 runs (128 to 180 atoms): 95 to 152 s each on one shared H100.", "relaxations with a learned potential, and not DFT, 5 runs (128 to 180 atoms): 1 to 4 s each on one shared H100.", "rev-vdW-DF2 relaxation of a slab in our DFT code, 26 runs (115 to 180 atoms): 75 to 1,098 s each on 16 vCPUs (AMD EPYC, Intel Xeon).", "rev-vdW-DF2 single point on a slab in our DFT code, with a search for lower electronic states, 6 runs (115 to 167 atoms): 36 to 528 s each on 16 vCPUs (AMD EPYC).", "r²SCAN+rVV10 single point on a slab in our DFT code, with a search for lower electronic states, 5 runs (115 to 167 atoms): 228 to 348 s each on 16 vCPUs (AMD EPYC).", "optB88-vdW single point on a slab in our DFT code, with a search for lower electronic states, 5 runs (115 to 167 atoms): 73 to 198 s each on 16 vCPUs (AMD EPYC, Intel Xeon).", "RPBE single point on a slab in our DFT code, with a search for lower electronic states, 5 runs (115 to 167 atoms): 45 to 159 s each on 16 vCPUs (AMD EPYC, Intel Xeon)."]}